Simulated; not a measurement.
{"formula": "CoNb2O6", "space_group": "Pbcn", "property": "Bader charges", "method": {"name": "r²SCAN+U (U = 2.3 eV on Co), with Bader's analysis of the density", "program": "our DFT code", "known_error": "In our tests on over 100 crystals, our DFT code's and VASP's mean charges of an element differed by 0.01 e in the median, and by about 0.3 e at most, in perchlorates, where our DFT code's match a calculation with all the electrons."}, "notes": ["Sites are numbered by element in the order of the structure's list, and are given only where an element's atoms differ by 0.05 e or more.", "A Bader charge is not an oxidation state: in a salt it's usually smaller, and in an alloy it also counts how the atoms share the space.", "Our own script averages the atoms' charges, and gives any maximum of the density on a bond between two like atoms of a non-metal or metalloid to those atoms.", "The remaining notes are on the crystal's structure and ground state.", "In our tests on oxides, the gap in r²SCAN with a U missed measured ones by 0.5 eV on average, and was about as often too wide as too narrow.", "r²SCAN+U can choose the wrong magnetic order, or give one to a crystal that really has none."], "caution": "The crystal's structure or ground state is in some doubt; see the notes after the results.", "values": {"mean_charges_e": {"Co": 1.49, "Nb": 2.85, "O": -1.2}, "charges_of_unlike_sites_e": {"O1": -1.14, "O2": -1.2, "O3": -1.25}, "mean_basin_volumes_Å3": {"Co": 9.0, "Nb": 9.2, "O": 12.5}}, "structure": {"cell": {"a": 14.157, "b": 5.744, "c": 5.046}, "sites": [["Co", "4c", 0, 0.1588, 0.25], ["Nb", "8d", 0.1598, 0.3188, 0.7482], ["O", "8d", 0.0789, 0.1188, 0.907], ["O", "8d", 0.0958, 0.3947, 0.425], ["O", "8d", 0.2445, 0.3753, 0.0773]], "relaxed_in": "r²SCAN+U (U = 2.3 eV on Co)", "starting_structure": "a measured one from the Crystallography Open Database"}, "ground_state": {"method": "r²SCAN+U", "program": "our DFT code", "energy_above_hull_meV_per_atom": 0, "magnetic_order": "ferromagnetic", "kind_of_order_is_decided_in_this_method": false}, "notes_on_the_results": {"notes": ["The remaining notes are on the crystal's structure and ground state.", "The magnetic order is undecided, since the lowest states are too close to rank with confidence.", "The gap depends on the order: in r²SCAN+U and on the same k-points, another state, with opposed spins and no net moment, has a gap that is 0.14 eV wider."]}, "run_times": {"this_property": ["Our DFT code, r²SCAN+U single point with Bader charges (36 atoms, 96 k-points, spin-polarised): 37 s on 16 vCPUs (AMD EPYC)."]}}